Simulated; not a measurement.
{"formula": "GeSb2Te4", "space_group": "R-3m", "property": "Raman spectrum", "method": {"name": "harmonic modes at Γ, from force constants by displacements in r²SCAN+rVV10, and Born charges and Raman tensors by perturbation theory in r²SCAN, with Placzek's formula for a powder's areas at 532 nm and 300 K, off resonance", "program": "The DFT code, with our own scripts for the modes, their symmetries and their areas", "known_error": "In our tests on 40 insulators, half of 110 measured Raman lines were met within 1.4%, and nine in ten within 7%."}, "notes": ["Strongest means of largest area. Widths aren't calculated, and a narrow line may stand taller.", "The values leave out spin–orbit coupling.", "The remaining notes are on the crystal's structure and ground state.", "Without spin–orbit coupling, a narrow gap in r²SCAN+rVV10 of a compound of Sb, Te, Hg or Tl can be too wide as well as too narrow.", "With spin–orbit coupling a gap in r²SCAN+rVV10 is usually too narrow, so it needn't be nearer the real one than the gap without."], "caution": "Some of these results are doubtful; see the notes after them.", "values": {"lines_allowed_by_symmetry": 6, "strongest_line_cm-1": null, "strongest_line_percent_of_area": null, "strongest_line_efficiency_1e-9_per_cm_per_sr": null, "total_efficiency_1e-9_per_cm_per_sr": null, "lines": [{"frequency_cm-1": 53, "symmetry": "A1g", "area_percent_of_strongest": null, "kinetic_energy_and_motion": "Te 61%, Sb 39%"}, {"frequency_cm-1": 104, "symmetry": "Eg", "area_percent_of_strongest": null, "kinetic_energy_and_motion": "Te 83%, Sb 17%; stretches Sb–Te"}, {"frequency_cm-1": 108, "symmetry": "Eg", "area_percent_of_strongest": null, "kinetic_energy_and_motion": "Te 76%, Sb 24%; stretches Sb–Te"}, {"frequency_cm-1": 118, "symmetry": "A1g", "area_percent_of_strongest": null, "kinetic_energy_and_motion": "Te 100%"}, {"frequency_cm-1": 173, "symmetry": "A1g", "area_percent_of_strongest": null, "kinetic_energy_and_motion": "Sb 61%, Te 39%; stretches Sb–Te"}], "other_lines_cm-1": [36], "optical_modes_by_where_symmetry_allows_them": {"Raman": "3A1g + 3Eg", "infrared": "3A2u + 3Eu"}, "mean_electronic_permittivity": 43.21}, "structure": {"cell": {"a": 4.26, "c": 41.376}, "sites": [["Ge", "3a", 0, 0, 0], ["Sb", "6c", 0, 0, 0.4224], ["Te", "6c", 0, 0, 0.1302], ["Te", "6c", 0, 0, 0.2928]], "relaxed_in": "r²SCAN+rVV10", "starting_structure": "a calculated one from the Alexandria database"}, "ground_state": {"method": "r²SCAN+rVV10", "program": "dft", "energy_above_hull_meV_per_atom": 8, "magnetic_order": "none"}, "notes_on_the_results": {"notes": ["Of the 6 lines, 5 are described in full.", "In r²SCAN+rVV10 the least direct gap is only 0.36 eV, which is too small for us to rely on a response of third order.", "The program's own bound on the numerical error of the Raman tensors, in r²SCAN, stayed over a quarter of their largest entry on the meshes that were tried. That happens where the bands are light and the gap is narrow, and here the gap on the k-mesh is about 0.8 eV. So the lines' areas are unsettled, and nothing that rests on them counts as a value.", "Its lines under 50 cm⁻¹ aren't counted among the strongest, in the shares or in the efficiencies. They lie close to the laser's own line, and their areas go nearly as the inverse square of an unsure frequency. As calculated, and in percent of the strongest line above 50 cm⁻¹, the area is 10 at 36 cm⁻¹.", "By the unsettled areas, the line of largest area above 50 cm⁻¹, at 108 cm⁻¹ and of symmetry Eg, has an efficiency of 3188819 × 10⁻⁹ per cm and steradian, and 53% of the area of all the lines above 50 cm⁻¹. Together, they have 6069573 in the same unit.", "The Raman tensors hadn't settled with the k-points and the real-space grids. The DFT code bounds their error by 88% of the largest entry, and a strength goes as their square.", "With a least direct gap of only 0.36 eV in r²SCAN+rVV10, the Raman strengths are rough, and in our test a gap of 1.2 eV gave ZnO the wrong strongest line. They grow fast as a gap narrows, so any error in the gap shows in them, and a laser of 2.33 eV that is near the real gap, or above it, gives other strengths, by resonance.", "The lowest frequency is too near zero to tell whether the crystal would distort, since for such a vibration a real one under 20 cm⁻¹ can't be told from an imaginary one.", "The polar mode at 14 cm⁻¹ is so soft that a small error in the forces would move it far.", "A separate calculation of its harmonic spectrum, by frozen waves, found no imaginary mode at its own wavevectors."]}, "run_times": {"this_property": ["r²SCAN+rVV10 finite-difference Γ-point phonons with their ground state, 2 runs (7 atoms): 2.6 min (784 k-points) and 4.6 min (196 k-points) on 16 vCPUs.", "r²SCAN DFPT permittivity and Born charges with their ground state (7 atoms, 196 k-points, 7,488-point k-mesh for the field's response in a reduced basis): 34 min on 32 vCPUs (Intel Xeon).", "r²SCAN DFPT Raman tensors and χ⁽²⁾ with their ground state, 2 runs (7 atoms, 864-point k-mesh for the field's response in a reduced basis): 2.0 h (49 k-points) and 2.1 h (98 k-points) on 16 vCPUs (Intel Xeon).", "Together these used 86 vCPU-hours."]}}